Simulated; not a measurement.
{"formula": "CaRh2Ga", "space_group": "P6_3/mmc", "property": "relaxed structure and formation energy", "method": {"name": "r²SCAN", "program": "dft", "known_error": "On alloys and other crystals with few anions or none in our tests, it missed measured formation enthalpies by 0.05 eV per atom and volumes by 1.5% on average. Its competing phases and elements may have used any of our builds. Put on one zero, their energies agreed within 0.13 meV per atom in nine of ten, but about one magnetic run in fifty ended in another state."}, "notes": ["A learned potential took the relaxation's first steps, and DFT finished it. No distortion of lower symmetry was looked for, except any that an order of spins or orbitals brings, so the crystal may be unstable against one.", "The hull is built from a list of measured and predicted phases of these elements, in the same method. Most of those were relaxed by a learned potential and then loosely by DFT, which in a few left the potential's cell as it was.", "In our tests the cohesive energies of 22 transition metals missed by 0.4 eV per atom on average, and a compound carries its elements' errors in proportion.", "The states at the Fermi level are averaged over about 0.1 eV.", "A label such as Ca1 counts that element's sites, in the structure's order.", "The formation energy is relative to fcc Ca, fcc Rh and α-Ga."], "structure": {"cell": {"a": 5.533, "c": 15.703}, "sites": [["Ca", "2c", "1/3", "2/3", 0.25], ["Ca", "4f", "1/3", "2/3", 0.0414], ["Rh", "12k", 0.1674, 0.3348, 0.6277], ["Ga", "2a", 0, 0, 0], ["Ga", "2b", 0, 0, 0.25], ["Ga", "2d", "1/3", "2/3", 0.75]], "relaxed_in": "r²SCAN", "before_relaxation": {"source": "a guess, made by putting other elements into another crystal's structure, and relaxing or resizing it with learned potentials", "space_group": "P6_3/mmc", "cell": {"a": 5.544, "c": 15.663}, "sites": [["Ca", "2c", "1/3", "2/3", 0.25], ["Ca", "4f", "1/3", "2/3", 0.042], ["Rh", "12k", 0.1679, 0.3358, 0.6273], ["Ga", "2a", 0, 0, 0], ["Ga", "2b", 0, 0, 0.25], ["Ga", "2d", "1/3", "2/3", 0.75]]}}, "values": {"formation_energy_eV_per_atom": -0.677, "energy_above_hull_meV_per_atom": 0, "cohesive_energy_eV_per_atom": 4.63, "band_gap_eV": 0.0, "states_at_fermi_level_per_eV_per_atom": 0.46, "unenhanced_sommerfeld_coefficient_mJ_per_K2_per_mol_of_atoms": 1.09, "density_g_per_cm3": 7.55, "volume_Å3_per_atom": 17.35, "magnetic_order": "none", "dimensions_of_bonding": 3, "is_polar": false, "nearest_neighbours_Å": {"Rh–Ga": 2.49, "Ca–Rh": 3.08, "Ca–Ga": 3.19}, "neighbours": {"Ca1": "6 Ga at 3.19 Å, 2 Ca at 3.28 Å and 12 Rh at 3.37 Å", "Ca2": "9 Rh (6 at 3.08 and 3 at 3.09 Å), 3 Ga at 3.26 Å and 4 Ca (1 at 3.28 and 3 at 3.45 Å)", "Rh": "3 Ga (1 at 2.49, 1 at 2.50 and 1 at 2.57 Å), 4 Rh (2 at 2.75 and 2 at 2.78 Å) and 5 Ca (2 at 3.08, 1 at 3.09 and 2 at 3.37 Å)", "Ga1": "6 Rh at 2.57 Å and 6 Ca at 3.26 Å [icosahedron]", "Ga2": "6 Rh at 2.50 Å, 3 Ga at 3.19 Å and 3 Ca at 3.19 Å", "Ga3": "6 Rh at 2.49 Å, 3 Ca at 3.19 Å and 3 Ga at 3.19 Å"}, "lowest_mixture_of_other_formulas": [{"formula": "Ca4Rh9Ga5", "space_group": "R-3m", "share_of_atoms": 0.75, "formation_energy_eV_per_atom": -0.689, "structure_is_by_analogy": true}, {"formula": "Ca2Rh3Ga", "space_group": "R-3m", "share_of_atoms": 0.25, "formation_energy_eV_per_atom": -0.637, "structure_is_from": "Alexandria"}], "energy_above_that_mixture_meV_per_atom": -2}, "notes_on_the_results": {"notes": ["Learned potentials relaxed some other structures of this formula and put them higher, and DFT didn't calculate them. The nearest is in space group Fm-3m, and is estimated to lie about 200 meV per atom higher.", "The relaxed crystal is itself among the listed phases, one built by analogy with a form of CaRh₂Si.", "No lower state came from starting with parallel spins."]}, "run_times": {"relaxation_and_ground_state": ["The learned potential PET-MAD, first guess at the structure, which DFT may not use (24 atoms): 16 s on 4 vCPUs (AMD EPYC).", "r²SCAN single point, 2 runs (24 atoms): 44 s (147 k-points, light settings) and 47 s (32 k-points, spin-polarised) on 4 vCPUs (Intel Xeon).", "r²SCAN single point, 3 runs (24 atoms): from 9 s to 14 s (both of those: 147 k-points, spin-polarised, light settings) on 16 vCPUs (AMD EPYC), summing to 36 s.", "r²SCAN relaxation, 2 runs (24 atoms, 4 steps): 16 s (147 k-points) and 35 s (324 k-points) on 16 vCPUs (Intel Xeon).", "r²SCAN single point with band energies (24 atoms, 147 k-points, bands at 71 k-points): 45 s on 16 vCPUs (Intel Xeon).", "Together these used 42 vCPU-minutes."]}}